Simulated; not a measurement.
{"material": "amorphous SiO₂/largely crystalline HfO₂ with an oxide layer of Cs", "family": "dipole layers between amorphous silica and largely crystalline hafnia", "design": {"dopant": "Cs", "codopant": null, "share": 50}, "added_cations_1e14_per_cm2": {"Cs": 7.26}, "method": "Learned potentials made this structure. NEP89 quenched the two films, and PET-MAD relaxed them, and then, with every mass set to 25 u, melted the middle of the stack at 5000 K, held it at 3200 K for 4.5 ps, cooled it to 1400 K in 9 ps and then to 100 K, and relaxed it. r²SCAN at 500 eV (PAW, Γ point, dipole correction) then relaxed it for up to 12 steps, towards 0.12 eV/Å. Atoms tagged 0 stayed where the potentials put them, and those tagged 2 moved as one body. The undoped stacks' and crystalline oxides' values were calculated beforehand in the DFT code, with the same PAW files. A threshold shift is the vacuum step of a blank, which is the same stack with a layer of HfO₂, less this stack's.", "check_against_measurements": "This method missed its check: for six elements, differences between mean shifts were 0.32 V off, where 0.25 was allowed and predicting no change gives 0.44. That supports a large change's direction, and not its size. The other quantities are unchecked. No measured shift was compared for Cs.", "limits": "There is no silicon channel, gate metal or fixed charge, and the layer was put at the interface by hand. The potentials have no explicit long-range electrostatics. PET-MAD's energies favour large dipoles more than r²SCAN's do, so it probably exaggerates differences between layers. The slab's free faces can set its gap. The melt's height is fixed by an assumed volume for each oxide, which the added thickness mostly repeats.", "note": "This is one small glass. Its step scatters from glass to glass by 0.6 to 1.2 V, depending on the layer, so only the mean of many is a prediction. A state's shares are as the DFT code divides it among the atoms, and another division would give other shares.", "zero_of_the_shifts": "The blank only adds HfO₂ to HfO₂, which should shift nothing, yet its vacuum step lies 0.26 ± 0.05 V from that of the stack with no layer, for an unknown cause. So the zero of these shifts is unsure by about that much, and those from the blank were mostly more negative than the measured ones.", "threshold_shift_of_all_cells_V": {"mean": -2.41, "standard_error": 0.131, "cells": 118, "mean_from_the_stack_with_no_layer": -2.133}, "r2SCAN": {"vacuum_step_hafnia_less_silica_eV": 1.269, "slab_gap_eV": 3.023, "highest_filled_state_shares": {"O": 0.95, "Si": 0.0, "Hf": 0.05, "Cs": 0.0}, "lowest_empty_state_shares": {"O": 0.65, "Si": 0.31, "Hf": 0.0, "Cs": 0.03}, "threshold_shift_V": -2.853, "largest_force_left_eV_per_angstrom": 0.155, "dopants": {"Cs": {"effective_coordination_number": 5.83, "oxygen_bond_angstrom": 3.09, "share_of_its_oxygens_on_Si": 0.72, "share_of_its_oxygens_on_Hf": 0.36}}, "Si_O_Si_bridges": 43, "oxygens_on_one_Si": 9, "O_O_bonds": 0}, "structure_from_the_learned_potentials": {"cell_angstrom": [10.5, 10.5, 30.0], "elements": "O O Si O O O O Si O O O Si O O O Si O Si Si O O O O O O O Si O Si Si O O O Si O O Si O Si O Si O O O O Si O O Si O Si O O O O Si O O Si O O Si Si O O Si Si O Si Si O O O Hf O Hf O Hf Hf Hf Hf Hf O O O O O Hf O O O O O O O Hf O Hf O Hf O Hf O O Hf O Hf O Hf O O O Hf O O O O Hf O O O O O Hf O Hf Hf O O O Hf O Hf O O O O Hf O Hf O O O O O Cs O Cs Cs Cs O Cs Cs O Cs Cs", "tags": "011101100111100111110100110110010101000001100110000011000111101100001101111222121222221211121211222122211122121111222122121211211211111122222121111111111111", "positions_angstrom": [[8.967, 6.445, 8.053], [2.564, 10.31, 14.326], [1.512, 3.245, 11.91], [4.988, 6.81, 9.533], [9.405, 0.626, 7.94], [7.335, 7.965, 14.63], [9.355, 4.793, 10.169], [9.169, 3.607, 6.184], [5.308, 5.463, 5.226], [2.101, 4.387, 12.789], [7.216, 5.334, 14.053], [8.036, 6.587, 14.703], [5.313, 8.646, 11.136], [7.286, 8.563, 7.817], [1.901, 3.538, 7.466], [3.029, 0.739, 13.051], [6.958, 2.144, 8.577], [2.054, 4.287, 8.915], [8.296, 1.232, 9.011], [3.01, 9.379, 9.569], [4.008, 9.13, 7.306], [3.631, 4.703, 9.005], [6.119, 5.39, 7.658], [0.86, 5.498, 8.727], [3.517, 10.259, 11.902], [4.337, 1.601, 13.464], [3.455, 10.267, 8.302], [7.837, 3.939, 11.892], [3.621, 8.893, 11.045], [6.698, 5.622, 6.106], [3.082, 10.198, 5.144], [7.258, 0.152, 9.747], [2.336, 0.606, 7.478], [2.444, 10.365, 15.988], [7.866, 4.524, 5.759], [1.881, 1.722, 12.451], [9.377, 0.523, 6.313], [7.292, 7.122, 5.751], [1.704, 3.716, 5.864], [3.676, 7.601, 5.011], [1.979, 0.696, 5.883], [2.888, 7.678, 11.673], [9.428, 6.185, 15.237], [3.804, 6.419, 7.19], [4.608, 0.813, 8.824], [5.72, 2.078, 12.697], [5.61, 1.822, 11.049], [8.884, 2.026, 5.86], [8.414, 7.812, 8.728], [9.402, 3.874, 7.77], [4.685, 5.792, 8.382], [0.396, 0.261, 5.735], [9.047, 2.088, 10.178], [5.51, 3.735, 12.862], [2.661, 4.949, 5.301], [9.754, 5.168, 8.675], [0.123, 4.007, 5.502], [10.346, 3.238, 12.067], [6.67, 4.803, 12.595], [6.135, 6.132, 11.839], [7.521, 7.395, 10.085], [7.172, 8.71, 6.183], [9.125, 3.455, 11.054], [1.715, 3.41, 10.233], [8.358, 9.813, 5.814], [4.127, 9.036, 5.69], [3.829, 6.07, 5.608], [2.122, 2.226, 5.307], [6.033, 7.267, 10.658], [5.971, 1.23, 9.595], [5.762, 9.239, 5.517], [9.65, 8.636, 9.206], [9.424, 9.717, 18.852], [5.02, 4.118, 19.82], [7.586, 1.124, 20.154], [3.868, 9.493, 23.455], [0.367, 5.612, 24.935], [2.115, 1.657, 24.558], [3.217, 1.858, 18.302], [7.364, 4.249, 23.465], [2.158, 6.082, 20.838], [2.117, 6.909, 24.563], [9.106, 5.659, 22.983], [7.368, 8.057, 24.989], [9.104, 0.409, 22.971], [0.366, 8.055, 24.985], [3.743, 10.017, 21.193], [0.366, 4.246, 23.46], [7.242, 9.474, 21.397], [3.958, 3.617, 18.22], [7.672, 4.16, 21.158], [5.619, 8.379, 23.174], [3.693, 4.655, 21.337], [2.115, 5.658, 22.979], [6.578, 3.679, 18.49], [9.046, 10.276, 20.68], [7.364, 2.804, 24.987], [7.366, 9.495, 23.455], [9.113, 3.133, 23.171], [9.238, 5.61, 20.876], [9.115, 8.379, 23.171], [0.365, 9.494, 23.456], [7.36, 0.362, 24.929], [2.432, 2.249, 20.248], [3.671, 9.114, 18.833], [1.835, 5.077, 19.175], [9.112, 1.658, 24.557], [5.614, 3.132, 23.173], [1.886, 0.457, 20.917], [5.617, 5.661, 22.981], [9.534, 4.376, 19.191], [5.576, 8.838, 19.543], [10.457, 0.737, 18.021], [8.007, 7.077, 20.42], [3.868, 0.359, 24.928], [2.118, 3.13, 23.168], [0.366, 2.802, 24.98], [8.044, 2.959, 19.384], [5.613, 0.41, 22.969], [3.866, 8.054, 24.985], [5.249, 2.307, 20.659], [2.116, 8.379, 23.171], [2.955, 7.626, 19.858], [5.618, 6.908, 24.567], [5.454, 6.062, 19.793], [6.184, 7.462, 20.828], [5.614, 1.655, 24.558], [2.026, 10.387, 18.959], [0.314, 6.821, 20.825], [0.358, 0.362, 24.928], [5.663, 0.435, 20.666], [10.391, 1.425, 20.107], [0.856, 3.466, 19.608], [3.253, 1.214, 16.389], [0.861, 10.42, 16.37], [0.382, 9.685, 21.389], [7.363, 5.612, 24.945], [9.115, 6.91, 24.567], [3.863, 2.802, 24.987], [3.866, 4.246, 23.462], [2.113, 0.407, 22.975], [0.43, 4.28, 21.413], [3.866, 5.612, 24.937], [1.225, 2.401, 17.866], [6.994, 1.491, 13.396], [0.442, 6.724, 12.134], [3.211, 9.105, 16.772], [9.597, 3.131, 15.068], [1.001, 7.991, 7.236], [4.353, 7.676, 14.16], [4.656, 0.5, 18.794], [0.269, 7.288, 17.719], [8.507, 9.836, 12.218], [8.914, 1.902, 17.73], [6.607, 0.344, 16.346], [3.589, 4.007, 15.223]]}, "structure_after_r2SCAN": {"cell_angstrom": [10.5, 10.5, 30.0], "elements": "O O Si O O O O Si O O O Si O O O Si O Si Si O O O O O O O Si O Si Si O O O Si O O Si O Si O Si O O O O Si O O Si O Si O O O O Si O O Si O O Si Si O O Si Si O Si Si O O O Hf O Hf O Hf Hf Hf Hf Hf O O O O O Hf O O O O O O O Hf O Hf O Hf O Hf O O Hf O Hf O Hf O O O Hf O O O O Hf O O O O O Hf O Hf Hf O O O Hf O Hf O O O O Hf O Hf O O O O O Cs O Cs Cs Cs O Cs Cs O Cs Cs", "tags": "011101100111100111110100110110010101000001100110000011000111101100001101111222121222221211121211222122211122121111222122121211211211111122222121111111111111", "positions_angstrom": [[8.967, 6.445, 8.053], [2.278, 10.568, 14.195], [1.412, 3.319, 11.817], [4.993, 6.865, 9.473], [9.405, 0.626, 7.94], [7.04, 8.215, 14.408], [9.322, 4.833, 10.157], [9.169, 3.607, 6.184], [5.308, 5.463, 5.226], [1.978, 4.497, 12.651], [7.156, 5.521, 13.976], [7.887, 6.926, 14.395], [5.301, 8.755, 11.029], [7.286, 8.563, 7.817], [1.901, 3.538, 7.466], [2.93, 0.874, 12.942], [6.946, 2.09, 8.514], [2.046, 4.302, 8.899], [8.288, 1.226, 9.015], [2.97, 9.406, 9.568], [4.008, 9.13, 7.306], [3.622, 4.718, 9.012], [6.119, 5.39, 7.658], [0.86, 5.498, 8.727], [3.5, 10.308, 11.904], [4.22, 1.75, 13.364], [3.455, 10.267, 8.302], [7.772, 4.029, 11.858], [3.619, 8.946, 11.046], [6.698, 5.622, 6.106], [3.082, 10.198, 5.144], [7.269, 0.176, 9.808], [2.336, 0.606, 7.478], [2.001, 10.896, 15.804], [7.866, 4.524, 5.759], [1.819, 1.794, 12.227], [9.377, 0.523, 6.313], [7.292, 7.122, 5.751], [1.704, 3.716, 5.864], [3.676, 7.601, 5.011], [1.979, 0.696, 5.883], [2.935, 7.713, 11.69], [9.406, 6.774, 14.655], [3.804, 6.419, 7.19], [4.608, 0.813, 8.824], [5.635, 2.183, 12.637], [5.571, 1.913, 10.987], [8.884, 2.026, 5.86], [8.414, 7.812, 8.728], [9.402, 3.874, 7.77], [4.685, 5.792, 8.382], [0.396, 0.261, 5.735], [8.997, 2.154, 10.145], [5.454, 3.84, 12.773], [2.661, 4.949, 5.301], [9.754, 5.168, 8.675], [0.123, 4.007, 5.502], [10.261, 3.264, 12.047], [6.613, 4.915, 12.552], [6.073, 6.223, 11.78], [7.518, 7.424, 10.069], [7.172, 8.71, 6.183], [9.049, 3.506, 11.044], [1.626, 3.412, 10.158], [8.358, 9.813, 5.814], [4.127, 9.036, 5.69], [3.829, 6.07, 5.608], [2.122, 2.226, 5.307], [6.011, 7.358, 10.617], [5.97, 1.232, 9.593], [5.762, 9.239, 5.517], [9.668, 8.639, 9.156], [8.93, 10.465, 18.514], [4.519, 4.892, 19.427], [7.123, 1.884, 19.76], [3.393, 10.297, 23.101], [-0.108, 6.416, 24.581], [1.64, 2.46, 24.205], [2.739, 2.574, 17.962], [6.889, 5.053, 23.111], [1.651, 6.8, 20.524], [1.642, 7.713, 24.209], [8.631, 6.463, 22.63], [6.893, 8.861, 24.636], [8.629, 1.212, 22.618], [-0.109, 8.858, 24.632], [3.245, 10.835, 20.817], [-0.109, 5.05, 23.107], [6.764, 10.272, 21.054], [3.489, 4.326, 17.82], [7.222, 4.927, 20.792], [5.144, 9.182, 22.82], [3.234, 5.43, 20.968], [1.64, 6.462, 22.626], [6.109, 4.45, 18.113], [8.556, 11.038, 20.35], [6.888, 3.608, 24.634], [6.89, 10.299, 23.102], [8.638, 3.936, 22.818], [8.757, 6.4, 20.522], [8.64, 9.183, 22.817], [-0.11, 10.298, 23.103], [6.885, 1.166, 24.576], [1.969, 3.067, 19.869], [3.195, 9.866, 18.718], [1.4, 5.844, 18.794], [8.637, 2.462, 24.204], [5.139, 3.936, 22.82], [1.363, 1.313, 20.595], [5.142, 6.465, 22.628], [9.057, 5.178, 18.806], [5.128, 9.597, 19.236], [10.015, 1.453, 17.722], [7.508, 7.864, 20.13], [3.392, 1.163, 24.574], [1.642, 3.933, 22.815], [-0.109, 3.606, 24.627], [7.559, 3.748, 19.033], [5.138, 1.213, 22.616], [3.391, 8.857, 24.632], [4.851, 3.125, 20.307], [1.641, 9.183, 22.817], [2.627, 8.338, 19.769], [5.142, 7.712, 24.214], [5.063, 6.801, 19.388], [5.668, 8.182, 20.514], [5.139, 2.459, 24.204], [1.528, 11.175, 18.66], [-0.173, 7.601, 20.385], [-0.117, 1.165, 24.574], [5.214, 1.247, 20.346], [9.934, 2.198, 19.769], [0.371, 4.264, 19.206], [2.753, 1.806, 16.067], [0.395, 11.031, 16.066], [-0.095, 10.484, 21.041], [6.888, 6.416, 24.592], [8.64, 7.713, 24.213], [3.388, 3.605, 24.634], [3.391, 5.049, 23.108], [1.638, 1.21, 22.622], [-0.021, 5.071, 21.037], [3.391, 6.415, 24.583], [0.758, 3.14, 17.501], [6.886, 1.594, 13.361], [0.393, 6.924, 11.966], [2.722, 9.7, 16.683], [9.774, 3.831, 14.986], [1.026, 8.02, 7.284], [4.162, 8.148, 14.393], [4.186, 1.262, 18.491], [-0.234, 8.02, 17.391], [8.758, 10.215, 12.588], [8.492, 2.636, 17.406], [6.348, 0.753, 16.401], [3.616, 4.48, 14.951]]}, "run_times": ["melt and quench of 2 cells with the learned potential PET-MAD, 64 runs (156 atoms): 2,062 to 5,764 s each on 4 vCPUs (AMD EPYC, Intel Xeon).", "r²SCAN relaxation, 125 runs (156 atoms): 145 to 1,074 s each on 16 vCPUs (AMD EPYC, Intel Xeon).", "HSE06 single point, 4 runs (156 atoms): 440 to 993 s each on 16 vCPUs (AMD EPYC, Intel Xeon)."]}